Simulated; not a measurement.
{"formula": "Sc2Ti2N3", "space_group": "C2/m", "property": "surface energy and work function", "of": {"face": "(3 1 -1)", "termination": "Ti, with Sc2N3 at 0.17 Å beneath it as cut"}, "method": {"name": "r²SCAN on a slab", "program": "dft", "known_error": "In our r²SCAN tests, work functions were 0.2 eV too low on average and up to 0.7 (37 faces of 16 crystals), and five elements' mean surface energies within 21% of measurement; compounds' are untested."}, "notes": ["The surface stress is rough: in our test on one face of a metal, it went from 0.8 to 1.9 N/m with the mesh and the thickness.", "The slab is bare and stoichiometric. A learned potential (PET-OMat) chose its cut and starting positions, from which r²SCAN relaxed it. A reconstruction may have been missed, and no other thickness was tried."], "structure": {"cell": {"a": 10.532, "b": 3.128, "c": 5.279, "beta": 105.12}, "sites": [["Sc", "4i", 0.3814, 0, 0.143], ["Ti", "4i", 0.1427, 0, 0.3505], ["N", "2a", 0, 0, 0], ["N", "4i", 0.2488, 0, 0.7427]], "relaxed_in": "r²SCAN", "starting_structure": "a calculated one from the Alexandria database", "slab": {"atoms": 35, "thickness_A": 11.2, "surface_cell": {"a": 6.14, "b": 6.6, "gamma": 67.2}}}, "values": {"surface_energy_J_per_m2": 1.53, "work_function_eV": 3.05, "tensile_surface_stress_averaged_over_directions_N_per_m": 2.4, "outer_atoms_move_out_from_slab_middle_A": {"Ti": -0.16}}, "ground_state": {"method": "r²SCAN", "program": "dft", "energy_above_hull_meV_per_atom": 41, "magnetic_order": "none"}, "notes_on_the_results": {"notes": ["The cut breaks 21.4 Sc–Ti (2.99 to 3.16 Å), 10.7 Sc–N (2.25 to 2.26 Å), 10.7 Sc–Sc (3.13 to 3.24 Å), 8.0 Ti–Ti (2.86 to 3.13 Å) and 5.4 Ti–N (2.07 Å) bonds per nm², for the two new faces together."]}, "run_times": {"this_property": ["The learned potential PET-OMat, first guess at the structure, which DFT may not use (7 atoms): 12 s on 4 vCPUs (Intel Xeon).", "The learned potential PET-OMat, screening and relaxations of candidate slabs, 3 runs (at most 112 atoms): from 22 s (1 face) to 2.0 min (15 faces) on 16 vCPUs, summing to 3.0 min.", "r²SCAN relaxation in a fixed cell (35 atoms, 36 k-points, cell with vacuum, 5 steps): 4 s on one H100 GPU.", "r²SCAN relaxation in a fixed cell (21 atoms, 84 k-points, cell with vacuum, 6 steps): 17 s on 16 vCPUs (AMD EPYC).", "r²SCAN single point (35 atoms, 81 k-points, cell with vacuum): 4 s on one H100 GPU.", "r²SCAN single point, 3 runs: from 38 s (7 atoms, 2,340 k-points) to 3.1 min (21 atoms, 180 k-points, cell with vacuum) on 4 vCPUs, summing to 5.2 min.", "r²SCAN relaxation in a fixed cell (28 atoms, 72 k-points, cell with vacuum, 5 steps): 5.0 min on 4 vCPUs (Intel Xeon Platinum 8259CL).", "r²SCAN single point, 2 runs: 57 s (7 atoms, 2,592 k-points) and 2.8 min (28 atoms, 162 k-points, cell with vacuum) on 4 vCPUs (Intel Xeon 6975P-C).", "Together these used 1.8 vCPU-hours and 8 s of an H100.", "These runs were for 3 cuts of its faces together."]}}